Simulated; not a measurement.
{"formula": "FePt2Zn", "space_group": "P4/mmm", "property": "surface energy and work function", "of": {"face": "(1 0 0)", "terminations": ["FeZn, with 2 Pt at 1.40 Å beneath it as cut", "2 Pt, with FeZn at 1.40 Å beneath it as cut"]}, "method": {"name": "r²SCAN on a slab", "program": "dft", "known_error": "In our r²SCAN tests on four faces of Fe and Ni, work functions were 0.25 to 1.0 eV too low, and Fe's mean surface energy matched measurement; other magnets' are untested."}, "notes": ["The slab was started in the crystal's magnetic order, and no other was tried at the face.", "The surface stress is rough: in our test on one face of a metal, it went from 0.8 to 1.9 N/m with the mesh and the thickness.", "The moments are sizes, for each element's outermost atoms, however deep those lie. Each is within a sphere whose radius is about 0.4 of its atom's shortest bond, so a change in that bond at the face changes the value by that alone.", "The slab's two sides differ, so its energy and stress are their means, and any pair of numbers is in the order of the terminations.", "The slab is bare and stoichiometric. A learned potential (PET-OMat) chose its cut and starting positions, from which r²SCAN relaxed it, with its middle held. A reconstruction may have been missed, and no other thickness was tried.", "The values leave out spin–orbit coupling.", "The remaining notes are on the crystal's structure and ground state.", "r²SCAN puts the magnetic metals Cr, Fe and Co too low in energy beside many of their compounds, so one that has been made can seem unstable, most of all where that element is among its competing phases.", "r²SCAN can give a metal moments that are too large, or that the real one lacks, and can choose the wrong order."], "structure": {"cell": {"a": 2.798, "c": 7.17}, "sites": [["Fe", "1a", 0, 0, 0], ["Pt", "2h", 0.5, 0.5, 0.2495], ["Zn", "1b", 0, 0, 0.5]], "relaxed_in": "r²SCAN", "starting_structure": "a calculated one from the Alexandria database", "slab": {"atoms": 16, "thickness_A": 11.2, "surface_cell": {"a": 2.8, "b": 7.17, "gamma": 90.0}}}, "values": {"mean_surface_energy_J_per_m2": 2.06, "work_function_eV": [3.66, 4.83], "mean_tensile_surface_stress_averaged_over_directions_N_per_m": 1.2, "outer_atoms_move_out_from_slab_middle_A": [{"Fe": -0.33, "Zn": -0.02}, {"Pt": -0.06}], "moment_within_spheres_of_topmost_atoms_μB": [{"Fe": 3.31}, {"Fe": 3.42}], "their_moment_within_spheres_in_the_crystal_μB": [{"Fe": 3.35}, {"Fe": 3.35}]}, "ground_state": {"method": "r²SCAN", "program": "dft", "energy_above_hull_meV_per_atom": 2, "magnetic_order": "ferromagnetic"}, "notes_on_the_results": {"notes": ["The cut breaks 19.9 Fe–Pt (2.67 Å), 19.9 Pt–Zn (2.67 Å), 10.0 Pt–Pt (2.80 Å), 5.0 Fe–Fe (2.80 Å) and 5.0 Zn–Zn (2.80 Å) bonds per nm², for the two new faces together.", "Another cut of this face gives 1.99 J/m².", "Another cut of this face gives 2.05 J/m²."]}, "run_times": {"this_property": ["The learned potential PET-OMat, first guess at the structure, which DFT may not use (4 atoms): 6 s on 4 vCPUs (AMD EPYC).", "The learned potential PET-OMat, screening and relaxations of candidate slabs, 3 runs (at most 96 atoms): from 23 s (1 face) to 1.7 min (14 faces) on 16 vCPUs, summing to 2.6 min.", "r²SCAN relaxation in a fixed cell, 5 runs (spin-polarised, cell with vacuum): from 22 s (16 atoms, 91 k-points, 3 steps) to 3.8 min (32 atoms, 39 k-points, 12 steps) on 16 vCPUs, summing to 6.9 min.", "r²SCAN single point, 7 runs (spin-polarised): from 15 s (8 atoms, 2,000 k-points) to 5.0 min (32 atoms, 80 k-points, cell with vacuum) on 16 vCPUs, summing to 9.9 min.", "r²SCAN single point, 2 runs (4 atoms, spin-polarised): 56 s (3,840 k-points) and 80 s (3,600 k-points) on 4 vCPUs (Intel Xeon).", "Together these used 5.3 vCPU-hours.", "These runs were for 5 cuts of its faces together."]}}